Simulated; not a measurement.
{"formula": "BaCuAs", "space_group": "P6_3/mmc", "property": "relaxed structure and formation energy", "method": {"name": "r²SCAN+rVV10", "program": "dft", "known_error": "On compounds with a large volume per atom in our tests, it missed measured formation enthalpies by 0.06 eV per atom and volumes by 1.7% on average. Its competing phases and elements may have used any of our builds. Put on one zero, their energies agreed within 0.13 meV per atom in nine of ten, but about one magnetic run in fifty ended in another state."}, "notes": ["A learned potential took the relaxation's first steps, and DFT finished it. No distortion of lower symmetry was looked for, except any that an order of spins or orbitals brings, so the crystal may be unstable against one.", "The hull is built from a list of measured and predicted phases of these elements, in the same method. Most of those were relaxed by a learned potential and then loosely by DFT, which in a few left the potential's cell as it was.", "In our tests the cohesive energies of 22 transition metals missed by 0.4 eV per atom on average, and a compound carries its elements' errors in proportion.", "The states at the Fermi level are averaged over about 0.1 eV.", "The formation energy is relative to bcc Ba, fcc Cu and grey As."], "structure": {"cell": {"a": 4.315, "c": 9.19}, "sites": [["Ba", "2a", 0, 0, 0], ["Cu", "2c", "1/3", "2/3", 0.25], ["As", "2d", "1/3", "2/3", 0.75]], "relaxed_in": "r²SCAN+rVV10", "before_relaxation": {"source": "a calculated one from the Materials Project", "space_group": "P6_3/mmc", "cell": {"a": 4.339, "c": 9.324}, "sites": [["Ba", "2a", 0, 0, 0], ["Cu", "2c", "1/3", "2/3", 0.25], ["As", "2d", "1/3", "2/3", 0.75]]}}, "values": {"formation_energy_eV_per_atom": -0.912, "energy_above_hull_meV_per_atom": 0, "cohesive_energy_eV_per_atom": 4.05, "band_gap_eV": 0.0, "states_at_fermi_level_per_eV_per_atom": 0.07, "unenhanced_sommerfeld_coefficient_mJ_per_K2_per_mol_of_atoms": 0.16, "density_g_per_cm3": 6.18, "volume_Å3_per_atom": 24.7, "magnetic_order": "none", "dimensions_of_bonding": 3, "is_polar": false, "nearest_neighbours_Å": {"Cu–As": 2.49, "Ba–Cu": 3.39}, "neighbours": {"Ba": "6 Cu at 3.39 Å and 6 As at 3.39 Å [BaAs₆ octahedron, angles 79 to 101°]", "Cu": "3 As at 2.49 Å and 6 Ba at 3.39 Å [CuAs₃ trigonal plane]", "As": "3 Cu at 2.49 Å and 6 Ba at 3.39 Å [AsCu₃Ba₆ tricapped trigonal prism]"}, "lowest_mixture_of_other_formulas": [{"formula": "Ba5As4", "space_group": "Cmce", "share_of_atoms": 0.375, "formation_energy_eV_per_atom": -1.375, "structure_is_by_analogy": true}, {"formula": "Cu", "share_of_atoms": 0.333}, {"formula": "Ba3As4", "space_group": "Fdd2", "share_of_atoms": 0.292, "formation_energy_eV_per_atom": -1.213, "structure_is_by_analogy": true}], "energy_above_that_mixture_meV_per_atom": -43}, "notes_on_the_results": {"notes": ["Through its 6 As, Ba shares faces with 2 Ba, edges with 6 Ba and 6 Cu, and corners with 12 Ba (Ba–As–Ba 137°) and 6 Cu. Through its 3 As, Cu shares edges with 6 Ba, and corners with 6 Ba and 6 Cu (Cu–As–Cu 120°).", "Learned potentials relaxed some other structures of this formula and put them higher, and DFT didn't calculate them. The nearest are in space groups P4/nmm and Pnma, and are estimated to lie about 130 and 130 meV per atom higher.", "The relaxed crystal is itself among the listed phases, one from the Materials Project, and the Materials Project or the COD lists a sample in its space group.", "No lower state came from starting with parallel spins.", "It has no gap, as the valence and conduction bands overlap, by at least 0.24 eV."]}, "run_times": {"relaxation_and_ground_state": ["r²SCAN+rVV10 single point, 5 runs (6 atoms): from 7 s (81 k-points, spin-polarised) to 16 s (864 k-points) on 4 vCPUs (AMD EPYC), summing to 50 s.", "r²SCAN+rVV10 relaxation (6 atoms, 324 k-points, 5 steps): 14 s on 4 vCPUs (AMD EPYC).", "r²SCAN+rVV10 single point with band energies, 2 runs (6 atoms, 405 k-points): 10 s (bands at 8 k-points) and 20 s (bands at 128 k-points) on 4 vCPUs.", "r²SCAN+rVV10 single point with band energies (6 atoms, 405 k-points, bands at 380 k-points): 10 s on 16 vCPUs (AMD EPYC).", "Together these used 8.9 vCPU-minutes."]}}